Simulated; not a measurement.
{"formula": "Cu4HfTe4", "space_group": "I-42m", "property": "surface energy and band edges", "of": {"face": "(1 0 1)", "termination": "half a plane of Cu, with Te at 0.58 Å beneath it as cut"}, "method": {"name": "r²SCAN+rVV10 on a slab, with HSE06 for the band edges that are marked so", "program": "dft", "known_error": "In our tests on ten faces, ionisation energies were on average 0.4 eV off in HSE06 and 0.8 in r²SCAN, and up to 1.1 and 1.7 too low (MgO), and seven faces' affinities 0.3 and 0.4 eV off on average, and up to 0.9 and 1.2; the surface energy is untested."}, "notes": ["The band edges are the crystal's own, and leave out the face's states in the gap.", "The cut leaves half of one plane on each side, and a face that ends in a whole plane can have very different values.", "The slab is bare and stoichiometric. A learned potential (PET-OMat) chose its cut and starting positions, from which r²SCAN+rVV10 relaxed it, with its middle held. A reconstruction may have been missed.", "The values leave out spin–orbit coupling.", "The remaining notes are on the crystal's structure and ground state.", "r²SCAN+rVV10 puts Cu's and Ag's filled d levels too high, so such a compound's gap is typically 0.6 to 1.1 eV too narrow, and can close."], "caution": "Some of these results are doubtful; see the notes after them.", "structure": {"cell": {"a": 5.973, "c": 12.214}, "sites": [["Cu", "4c", 0, 0.5, 0], ["Cu", "4e", 0, 0, 0.2327], ["Hf", "2a", 0, 0, 0], ["Te", "8i", 0.2357, 0.2357, 0.3721]], "relaxed_in": "r²SCAN+rVV10", "starting_structure": "a calculated one from the Alexandria database", "slab": {"atoms": 72, "thickness_A": 21.5, "surface_cell": {"a": 5.97, "b": 13.6, "gamma": 90.0}}}, "values": {"surface_energy_J_per_m2": 0.59, "ionisation_energy_eV": 4.67, "electron_affinity_eV": 3.31, "ionisation_energy_hse06_eV": 5.08, "electron_affinity_hse06_eV": 3.07, "gap_at_face_eV": 1.22, "empty_surface_states_below_conduction_bottom_eV": 0.15, "tensile_surface_stress_averaged_over_directions_N_per_m": -0.3, "outer_atoms_move_out_from_slab_middle_A": {"Cu": -0.38}}, "ground_state": {"method": "r²SCAN+rVV10", "program": "dft", "energy_above_hull_meV_per_atom": 54, "magnetic_order": "none"}, "notes_on_the_results": {"notes": ["The cut breaks 9.9 Cu–Te (2.62 to 2.63 Å) bonds per nm², besides 2.5 Cu–Hf (2.99 Å) contacts, for the two new faces together.", "Another cut of this face gives 0.58 J/m², as the mean of its two sides.", "Another cut of this face, which the learned potential puts about as low or lower, wasn't calculated to the end or failed a check."]}, "run_times": {"this_property": ["The learned potential PET-OMat, first guess at the structure, which DFT may not use (9 atoms): 8 s on 4 vCPUs (Intel Xeon).", "The learned potential PET-OMat, screening and relaxations of candidate slabs, 3 runs (at most 128 atoms): from 32 s (1 face) to 5.7 min (12 faces) on 16 vCPUs (AMD EPYC), summing to 7.4 min.", "r²SCAN+rVV10 relaxation in a fixed cell, 2 runs (27 atoms, cell with vacuum): 37 s (9 k-points, 4 steps) and 97 s (6 k-points, 6 steps) on 4 vCPUs (AMD EPYC).", "r²SCAN+rVV10 relaxation in a fixed cell, 5 runs (cell with vacuum): from 15 s (36 atoms, 9 k-points, 2 steps) to 3.2 min (72 atoms, 6 k-points, 4 steps) on 16 vCPUs (Intel Xeon), summing to 9.4 min.", "r²SCAN+rVV10 relaxation in a fixed cell (54 atoms, 6 k-points, cell with vacuum, 5 steps): 6 s on one H100 GPU.", "r²SCAN+rVV10 single point, 11 runs: from 9 s (9 atoms, 4×4×4 k-mesh) to 3.5 min (9 atoms, 1,040 k-points) on 4 vCPUs (Intel Xeon), summing to 10 min.", "r²SCAN+rVV10 single point, 11 runs (cell with vacuum): from 26 s (54 atoms, 3 k-points) to 4.2 min (36 atoms, 80 k-points) on 16 vCPUs, summing to 18 min.", "r²SCAN+rVV10 single point (54 atoms, 6 k-points, cell with vacuum): 4 s on one H100 GPU.", "r²SCAN+rVV10 single point with band energies, 4 runs (cell with vacuum): from 65 s (36 atoms, 16 k-points, bands at 17 k-points) to 6.2 min (72 atoms, 6 k-points, bands at 17 k-points) on 16 vCPUs (Intel Xeon), summing to 16 min.", "r²SCAN+rVV10 single point with band energies, 2 runs (9 atoms, bands at 1 k-point): 9 s (32 k-points) and 11 s (75 k-points) on 4 vCPUs (Intel Xeon).", "HSE06 single point with band energies (9 atoms, 75 k-points, bands at 5 k-points): 54 s on 16 vCPUs (Intel Xeon).", "HSE06 single point, 4 runs (cell with vacuum): from 83 s (27 atoms, 9 k-points) to 6.6 min (54 atoms, 3 k-points) on 16 vCPUs (Intel Xeon), summing to 15 min.", "Together these used 19 vCPU-hours and 10 s of an H100.", "These runs were for 5 cuts of its faces together."]}}